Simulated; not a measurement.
{"film": "amorphous In–Sn oxide (In:Sn = 9:1)", "defect": "one H in an oxygen vacancy", "series": "Single H atoms in oxygen vacancies in amorphous In–Sn oxide (In:Sn = 9:1), from site to site", "method": "Plane-wave PAW DFT in our DFT code, at the one k-point (¼, ¼, ¼) and at the film's own fixed lattice. r²SCAN found the structures, with the middle of a smooth cutoff at 330 eV in the searches and then at 540 eV. HSE06, DD-PBE0 and HISS are single points at those structures, at 510 eV. DD-PBE0 has 1/ε∞ = 0.242 of exact exchange, by the film's calculated ε∞, and HISS is a double range-separated hybrid. An even number of electrons was relaxed without spin, and then tested for a lower magnetic state in r²SCAN, but in the hybrids only at saddles with a narrow gap. \"HSE06, relaxed\" is no single point, but has each structure converged again in HSE06. At each charge DFT relaxed starting structures about the site, and for a full shell that stayed there a learned potential proposed more. The lowest form at the site was taken, which needn't be the lowest in the cell. Where hops were searched, it then settled, step by step, into any lower minimum that it reaches with its electrons kept, either over less than 0.2 eV or, if that minimum is no hop away, by a way no higher than its lowest hop. Values are for the settled form unless they say otherwise. Only forms with the H on metal were searched, and a hydroxyl beside trapped electrons may lie lower, as one did by 1.1 eV in r²SCAN in a cell of amorphous SnO₂. Further electrons count as the defect's if a metal within 4.2 Å of the H has a good share of them, so their trap may be a new bond beside it. Some starts at −1 moved metals, an O or the H by 1 to 3 Å to make room for one, and how fast such a form arises is unknown. The learned potential followed up only the first round of those starts, and only where that gave a new or lower form. A formation energy has the Fermi level at the conduction edge, counts O from ½O₂ and H from ½H₂ at rest, and has Kumagai and Oba's correction for a charge's images. A level (q/q′) is the Fermi level at which those charges tie. Levels are counted from the same method's conduction edge in the perfect cell, with its atoms at rest, so a negative one is in the gap and a positive one in the band. That edge is at Γ, from a 2×2×2 mesh. Electrons that spread over more than a quarter of the atoms are the band's, and give no value. Atoms' shares and charges, lengths and harmonic wavenumbers are r²SCAN's. A free energy adds the ideal gas and three modes for each atom that comes or goes, and no other change in the film's vibrations or edges. To see whether the glass itself had relaxed, each full shell's form was undone, with any missing O put back in the best of up to 25 holes. A form one hop away wasn't, and may include such a gain. It's the end of one of the lowest few hops, and others may end lower. A metal counts as bonded to O and to H within 2.65 and 2.45 Å for In and 2.6 and 2.35 Å for Sn. A bond to O is broken or made if it passes that by 0.15 Å on both sides. Coordinates are in Å from the O, the vacant site, the H or the middle of two H.", "film's_making": "The film is modelled by 6 cubic and periodic cells of 153 atoms, with no surface and no hydrogen of their own. They're fully oxidised (In at +3, Sn at +4), so no cation dopes them, and they have no carriers. A learned potential cooled each from a melt, at 30 K/ps from 1,900 to 700 K, at no pressure. Its cations began mixed at random, and cells so small can't show whether they would separate. 6 more of this film's cells were dropped for beginning to crystallise. r²SCAN relaxed the cells to zero pressure, though a cube keeps a shear stress, mostly of 1 to 2 GPa, and aged them: it put a vacancy (neutral, and +2) or a proton at each O, or a hydride beside each metal atom, relaxed, undid that and relaxed again, and kept forms that were over 0.04 eV lower with no O–O or metal–metal bond. A wider search can still find lower ones. A sputtered or ALD film isn't made so, and its structure may differ.", "known_errors": "A random sample of defects was repeated, across some tens of amorphous oxides of In or Sn with various other cations. At the same structures, 34 r²SCAN levels differed in VASP by 0.03 eV, and 70 formation energies by 0.05 (root mean squares; 2 and 4% of the gap). From each method's conduction edge, 136 levels lay on average 0.53 eV higher in r²SCAN than in the RPA with G₀W₀'s edge, and 0.38 higher in HSE06 (20 and 14% of G₀W₀'s gap). DD-PBE0's and HISS's differed from the RPA's by 2 and 4% of it (root mean squares), though their gaps are 19 and 23% wider. None of those was a one-electron level, or that of a hydroxyl's own search. The following tests are of the same methods in amorphous In–Ga–Zn oxides, and not in this film. At 34 sites r²SCAN's search was repeated with twice the effort and another seed. Of their 60 forms, 49 kept their energy within 0.05 eV. Seven came out lower, by up to 0.4 eV (about 30% of r²SCAN's gap), and four higher, by up to 0.75. Forms in five compositions were relaxed again in cells eight times as large, in r²SCAN at the lower cutoff and with no new search. Some bare vacancies then gave their electrons to the band, and fell by 0.4 to 1.5 eV (30% of r²SCAN's gap or more), so the small cell can hold forms that a film wouldn't. They were all three neutral ones whose filled level lay within 0.3 eV of the conduction edge, three of 13 from there to 0.7, and seven of nine at +1 within 0.6, but none of 13 deeper forms. With electrons kept at the defect, 39 levels moved by 0.05 eV (root mean square; 4% of that gap), and 81 formation energies by 0.06, but 20 others, in which more than five atoms move over 0.5 Å, by 0.18 (15%). Those tests were made before starts that rearrange the film were added at −1. With about twice the starts, that form's energy then stayed within 0.05 eV at 11 of 16 sites, fell at two, by up to 0.7 eV (about half of r²SCAN's gap), and rose at three, by up to 0.5. In cells eight times as large, 20 forms with two electrons trapped beside one H were relaxed again too. Five of the nine whose filled level lay over r²SCAN's conduction edge or within 0.3 eV of it gave them to the band, but none of 11 deeper ones. With their electrons kept, their levels moved by 0.05 eV (root mean square; 3% of r²SCAN's gap).", "lab_check": "Nothing that this method gives for defects in this film has been checked against measurements. Against six measured amorphous oxides with Sn or Mg, HSE06's gaps were on average 31% too narrow, and HISS's and DD-PBE0's 12 and 15% off (root mean squares). What follows is of the same method in oxides of In, Ga and Zn alone. We found no measured thermodynamic level or formation energy of this defect in an amorphous film, so those and their trends with composition are unchecked. In crystalline ZnO, r²SCAN makes H on an O site a shallow donor, as is observed. Five of hydrogen's harmonic wavenumbers in crystalline ZnO and In₂O₃ were 5.3% from measured ones in r²SCAN (root mean square, with the stretches' anharmonicity taken out), which just misses our bar of 5%. This defect's two were 8% low and 5% high. HSE06's gap of amorphous InGaZnO₄ is 21% under measured ones, and DD-PBE0's and HISS's are 8 to 9% over.", "cell": {"atoms": "In54 Sn6 O93", "side_Å": 12.66, "film's_density_g/cm³": 6.94}, "site": "cell 1, site 131 (In4), an O that was chosen at random, apart from its cell's others", "that_O_in_the_perfect_film": {"its_metals_(and_how_many_O_each_has)": "In at 2.12 Å (5 O), In at 2.24 Å (6 O), In at 2.25 Å (5 O), In at 2.29 Å (6 O)", "Bader_charge_e": -1.29, "electron's_potential_energy_over_the_mean_at_O_eV": 0.11, "atoms_within_3.5_Å_xyz": "O 0.00 0.00 0.00; In 0.31 0.22 2.09; In 1.44 -0.78 -1.53; In -1.98 -1.05 0.22; In -1.04 1.58 -1.29; O -0.30 -0.02 -2.56; O -1.39 -0.93 2.16; O -2.71 0.93 -0.13; O 2.46 1.05 -1.46; O 1.36 2.08 2.08; O -1.63 -2.82 -0.99; O 1.73 -1.24 2.68; O 3.02 -1.64 -0.43; O -1.26 3.24 0.17"}, "cell's_gap_eV": {"r²SCAN": 0.95, "HSE06": 1.93, "DD-PBE0": 2.54, "HISS": 2.89, "HSE06, relaxed": 1.98}, "calculated_static_permittivity_in_the_correction": 17.5, "charges": [{"charge": "+1", "starting_structures": "28", "hydrogen_is": "H on metal", "hydrogen": [{"nearest_O_Å": 2.655, "its_metals": "In at 1.82 Å (4 O), In at 2.08 Å (5 O)", "Bader_charge_e": -0.43}], "from_the_chosen_site_Å": 0.65, "film's_change": {"furthest_move": "In by 1.71 Å", "move_over_0.5_Å": "1 In and 1 O", "bonds_broken": "1 In–O", "bonds_made": "1 In–O"}, "atoms_within_3.5_Å_xyz": "H 0.00 0.00 0.00; In 0.16 -0.33 1.78; In -1.22 0.90 -1.43; O -0.25 -0.65 -2.56; O 1.34 1.53 1.84; O -1.40 -1.69 1.73; O -2.88 0.25 -0.16; O 2.42 0.44 -1.56; In 1.64 -1.46 -2.00; O -1.37 2.64 -0.11; O 1.61 -1.75 2.37; O 0.12 2.47 -2.28; In -0.08 3.07 1.61", "H's_wavenumbers_cm⁻¹": [1505, 686, 593], "formation_energy_eV": {"r²SCAN": 1.94, "HSE06": 1.88, "DD-PBE0": 2.16, "HISS": 2.44, "HSE06, relaxed": 1.9}, "of_which_the_images'_correction_in_r²SCAN_eV": 0.04, "a_lower_form_one_hop_away": {"hop": "from H on metal to a hydroxyl", "barrier_in_r²SCAN_eV": 1.36, "formation_energy_eV": {"r²SCAN": 1.54, "HSE06": 1.59, "DD-PBE0": 1.89, "HISS": 2.63, "HSE06, relaxed": 1.6}}, "to_add_for_a_free_energy_eV": {"for its H, against 0.05 bar of H₂": {"100 °C": 0.29}, "note": "Those two gases can't be in equilibrium together. In H₂, water sets a far lower potential for O, which wasn't calculated."}}, {"charge": "0", "starting_structures": "3, of which 3 gave electrons to the conduction band", "no_form": "r²SCAN found none here, and the hybrids weren't tried."}, {"charge": "−1", "starting_structures": "69, of which 51 gave electrons to the conduction band, 10 went to another place or bonding and 1 trapped their charge elsewhere in the film", "hydrogen_is": "H on metal", "hydrogen": [{"nearest_O_Å": 2.315, "its_metals": "In at 1.75 Å (4 O), In at 2.35 Å (5 O)", "Bader_charge_e": -0.41}], "trapped_electrons": {"of_the_highest_filled_level": "In with 3 O has 14% (and gains 0.60 e), In with 4 O has 12% (and gains 0.55 e)", "closest_of_those_metals": "In–In at 2.76 Å, against 3.47 in the perfect film"}, "from_the_chosen_site_Å": 1.45, "film's_change": {"furthest_move": "O by 3.28 Å", "move_over_0.5_Å": "5 O and 2 In", "bonds_broken": "4 In–O", "bonds_made": "7 In–O"}, "atoms_within_3.5_Å_xyz": "H 0.00 0.00 0.00; In 1.15 -0.80 1.04; O -2.14 -0.04 -0.88; In -0.58 0.70 -2.17; O -0.70 2.36 -0.82; O 2.14 1.17 1.15; In -2.18 -1.74 0.34; In 0.61 2.65 0.89; O 2.05 -2.00 -0.43; O -1.18 2.13 1.84; In -2.63 1.69 0.30; O 0.30 -0.98 -3.04; O 0.91 -0.15 3.15", "H's_wavenumbers_cm⁻¹": [1734, 625, 402], "trapped_electrons'_Kohn–Sham_level_eV": {"r²SCAN": -0.52, "HSE06": -1.15, "DD-PBE0": -1.76, "HISS": -1.79, "HSE06, relaxed": -1.13}, "formation_energy_eV": {"r²SCAN": 4.6, "HSE06": 4.29, "DD-PBE0": 4.01, "HISS": 4.22, "HSE06, relaxed": 4.23}, "of_which_the_images'_correction_in_r²SCAN_eV": 0.09, "to_add_for_a_free_energy_eV": {"note": "Those two gases can't be in equilibrium together. In H₂, water sets a far lower potential for O, which wasn't calculated."}}], "level_(+1/−1)_from_the_conduction_edge_eV": {"r²SCAN": 1.33, "HSE06": 1.2, "DD-PBE0": 0.93, "HISS": 0.89, "HSE06, relaxed": 1.17}, "that_level_with_the_lower_forms_one_hop_away_eV": {"r²SCAN": 1.53, "HSE06": 1.35, "DD-PBE0": 1.06, "HISS": 0.8, "HSE06, relaxed": 1.32}, "stable_charge_at_the_conduction_edge,_before_any_hop": {"r²SCAN": "+1", "HSE06": "+1", "DD-PBE0": "+1", "HISS": "+1", "HSE06, relaxed": "+1"}, "those_methods_agree_on_it": true, "formation_energy_of_this_site's_vacancy_with_no_H,_before_any_settling_elsewhere,_by_charge_eV": {"+2": {"r²SCAN": 1.0, "HSE06": 1.25, "DD-PBE0": 1.78, "HISS": 2.43, "HSE06, relaxed": 1.34}, "0": {"r²SCAN": 3.06, "HSE06": 2.85, "DD-PBE0": 2.87, "HISS": 3.31, "HSE06, relaxed": 2.81}}, "energy_of_filling_it_from_H₂,_for_each_H,_with_electrons_at_the_conduction_edge_eV": {"from charge 0 to +1": {"r²SCAN": -1.12, "HSE06": -0.97, "DD-PBE0": -0.71, "HISS": -0.87, "HSE06, relaxed": -0.91}, "from charge +2 to +1": {"r²SCAN": 0.94, "HSE06": 0.64, "DD-PBE0": 0.38, "HISS": 0.02, "HSE06, relaxed": 0.56}}, "notes": ["At charge −1, the film doesn't go back once the defect is undone, but in r²SCAN stays 0.35 eV over where it began."], "note_on_the_runs": "A run of rough relaxations has up to four, with the time of all and the steps of the longest.", "run_times": ["rough r²SCAN relaxations of a search, in our DFT code, 44 runs (153 atoms): 58 to 1,396 s each on 4 vCPUs (AMD EPYC, Intel Xeon).", "relaxations with a learned potential, and not DFT, 2 runs (153 atoms): 6 to 9 s each on one shared H100.", "r²SCAN relaxation and single point, in our DFT code, 4 runs (153 atoms): 137 to 224 s each on 8 vCPUs (AMD EPYC, Intel Xeon).", "single points in HSE06, DD-PBE0, HISS, with the search for lower states, in our DFT code, 3 runs (153 atoms): 36 to 49 s each on one H100.", "HSE06 relaxation and single point, in our DFT code, 3 runs (153 atoms): 20 to 26 s each on one H100.", "r²SCAN force constants by finite differences, in our DFT code, 3 runs (153 atoms): 142 to 212 s each on 8 vCPUs (AMD EPYC, Intel Xeon).", "the molecule O₂ in each method, in our DFT code (2 atoms): 290 s on 8 vCPUs (AMD EPYC).", "the molecule H₂ in each method, in our DFT code (2 atoms): 97 s on 8 vCPUs (AMD EPYC).", "single points in r²SCAN, HSE06, DD-PBE0, HISS, with the search for lower states, in our DFT code (153 atoms): 130 s on one H100.", "single points in HSE06, with the search for lower states, in our DFT code (153 atoms): 33 s on one H100."]}